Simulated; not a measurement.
{"material": "amorphous Al₀.₇Mg₀.₃O₁.₃₅ on GaAs", "family": "amorphous insulators on silicon, germanium and other cubic channels", "design": {"channel": "GaAs", "host": "Al", "guest": "Mg", "share": 0.3, "nitrogen": 0}, "what": "one cell of amorphous Al₀.₇Mg₀.₃O₁.₃₅", "formula": "Al38Mg16O73", "method": "Quenched from the melt with the learned potential PET-MAD, which also gave the vibrations, and relaxed with its cell in r²SCAN (our DFT code). The gap with vibrations is from one snapshot, so its difference from the gap at rest is noisy. A gap is at Γ. It passes over one filled level for every 20 anions, and up to as many empty ones that are spread over fewer than ten atoms. Our DFT code is version 0.2.0, and VASP is version 6.6.1, in our patched build r10. PET-MAD gives forces in two ways, as the gradient of its energy and by a quicker direct prediction, which needn't agree with it. This cell was quenched with the gradient, and the glasses in the method's own check against measurements with the direct forces. The optical permittivity is from r²SCAN in VASP.", "check_against_measurements": {"summary": "This method failed its check, against internal photoemission from one group on 12 channels and photoemission from seven groups on silicon. Between channels, a change in the insulator's conduction edge over the channel's valence edge was 0.68 eV off (root mean square), where 0.5 was allowed and predicting no change gives 0.70. A change of insulator was 0.69 eV off for electrons, against 0.64, and 0.87 for holes, against 0.92. Without silica, both were about twice as far off as predicting no change. Against internal photoemission, the conduction edges of insulators other than silica lay 0.5 eV too low on silicon, on average, and 0.5 eV too high on germanium. Barriers for holes were 0.7 eV too high on average, and Al₂O₃'s and HfO₂'s on silicon 0.9 to 2.3 eV too high. Nine of the alloy channels weren't compared, SiGe among them. The channel's gap, which the barrier for electrons subtracts, is unchecked, as are the density, the permittivity and the bonds.", "properties": {}}, "caveats": ["By our own rule, a cell is partly crystallised if its cations' strongest Bragg peak is over half a perfect crystal's. Glassy ones have 0.15 to 0.4 of it, and some lie between.", "The hybrid's gaps of these glasses can miss those of real films by about 2 eV either way. Silica's is 9.9 eV against a measured 8.9 (Afanas'ev and Stesmans, 2000)."], "quench_ps": 14.1, "partly_crystallised": false, "density_g_cm3": 2.947, "optical_permittivity_zz": 2.704, "gap_ev": {"r2scan": 4.08, "hse06": 5.131, "dielectric_dependent_pbe0": 7.053, "dielectric_dependent_pbe0_with_vibrations": 6.686}, "cations": {"Al": {"anions_around": 4.368, "median_bond_angstrom": 1.79}, "Mg": {"anions_around": 4.75, "median_bond_angstrom": 2.054}}, "largest_force_left_ev_angstrom": 0.019, "structure_from_learned_potential": {"lattice_angstrom": [[11.323, 0.0, 0.0], [0.0, 11.323, 0.0], [0.0, 0.0, 11.323]], "sites_fractional": [["Mg", 0.372, 0.2698, 0.6704], ["O", 0.9526, 0.4114, 0.2825], ["Mg", 0.7157, 0.2031, 0.4344], ["O", 0.741, 0.2611, 0.0432], ["Al", 0.0918, 0.6014, 0.5222], ["Mg", 0.2264, 0.3555, 0.4538], ["Mg", 0.0379, 0.1019, 0.5071], ["Al", 0.6245, 0.212, 0.7008], ["Al", 0.6613, 0.0258, 0.305], ["O", 0.9759, 0.6286, 0.8878], ["O", 0.9477, 0.1869, 0.9401], ["O", 0.7833, 0.8146, 0.1028], ["Al", 0.9341, 0.0438, 0.2531], ["Al", 0.6328, 0.7672, 0.4161], ["O", 0.2344, 0.9471, 0.1626], ["Al", 0.992, 0.4807, 0.9025], ["O", 0.3354, 0.6929, 0.0856], ["Mg", 0.7936, 0.0974, 0.916], ["O", 0.2711, 0.4115, 0.6158], ["Al", 0.6572, 0.8971, 0.0604], ["O", 0.7212, 0.9469, 0.6743], ["O", 0.968, 0.1299, 0.68], ["O", 0.3963, 0.5704, 0.2813], ["Al", 0.6093, 0.9748, 0.5688], ["O", 0.5709, 0.3928, 0.2099], ["O", 0.5606, 0.3539, 0.6677], ["Al", 0.8418, 0.6397, 0.5601], ["O", 0.9494, 0.9925, 0.1042], ["O", 0.0658, 0.3858, 0.796], ["O", 0.5723, 0.1584, 0.3356], ["O", 0.2037, 0.5289, 0.9105], ["Al", 0.2561, 0.0118, 0.0131], ["Al", 0.706, 0.3674, 0.9051], ["O", 0.1577, 0.9992, 0.5888], ["O", 0.7181, 0.5593, 0.6058], ["O", 0.5936, 0.7622, 0.5768], ["Al", 0.8951, 0.3, 0.0428], ["Al", 0.2924, 0.2287, 0.1659], ["O", 0.9226, 0.9636, 0.525], ["O", 0.1277, 0.5967, 0.6767], ["O", 0.6516, 0.6847, 0.2793], ["O", 0.4353, 0.2377, 0.0983], ["Al", 0.0461, 0.2802, 0.28], ["O", 0.3837, 0.0571, 0.9436], ["Mg", 0.3725, 0.5546, 0.552], ["Mg", 0.4883, 0.7034, 0.2057], ["O", 0.6468, 0.131, 0.5712], ["O", 0.1015, 0.8181, 0.7717], ["Al", 0.9275, 0.8333, 0.44], ["O", 0.3237, 0.1288, 0.2784], ["Al", 0.741, 0.8746, 0.8122], ["O", 0.0014, 0.4294, 0.0572], ["Al", 0.1079, 0.8519, 0.9215], ["O", 0.8595, 0.3958, 0.9035], ["Al", 0.8766, 0.9957, 0.6693], ["Al", 0.4172, 0.0211, 0.7926], ["O", 0.7541, 0.3529, 0.4901], ["O", 0.801, 0.1005, 0.3188], ["O", 0.5067, 0.1511, 0.7763], ["O", 0.6683, 0.7352, 0.8202], ["O", 0.3593, 0.3755, 0.8153], ["O", 0.6983, 0.5736, 0.0565], ["O", 0.3459, 0.445, 0.0749], ["Al", 0.3354, 0.8078, 0.4026], ["Al", 0.4864, 0.3878, 0.0826], ["O", 0.8904, 0.725, 0.6764], ["O", 0.8819, 0.949, 0.8199], ["Al", 0.2176, 0.0185, 0.2989], ["Mg", 0.1587, 0.8272, 0.6033], ["O", 0.3524, 0.1814, 0.5151], ["O", 0.0684, 0.7929, 0.065], ["O", 0.0551, 0.7507, 0.4875], ["Mg", 0.4172, 0.7945, 0.9481], ["Mg", 0.9155, 0.3925, 0.4489], ["O", 0.9367, 0.8852, 0.2931], ["Al", 0.6396, 0.4356, 0.5542], ["Al", 0.3301, 0.5716, 0.9887], ["Al", 0.4957, 0.4666, 0.8033], ["O", 0.3798, 0.3393, 0.3545], ["O", 0.2568, 0.8547, 0.9695], ["O", 0.2386, 0.753, 0.2886], ["O", 0.526, 0.4902, 0.4666], ["Mg", 0.1752, 0.4303, 0.0787], ["O", 0.4789, 0.7931, 0.3577], ["O", 0.9057, 0.656, 0.1914], ["Al", 0.6231, 0.6341, 0.9388], ["Al", 0.4825, 0.4514, 0.3245], ["O", 0.951, 0.5386, 0.5169], ["Al", 0.4235, 0.1941, 0.3782], ["Al", 0.2188, 0.7919, 0.1286], ["O", 0.6513, 0.5096, 0.8297], ["O", 0.6292, 0.0149, 0.1573], ["O", 0.0744, 0.0806, 0.3241], ["Mg", 0.1227, 0.0585, 0.7508], ["O", 0.7999, 0.7422, 0.451], ["O", 0.478, 0.5886, 0.6914], ["O", 0.4353, 0.8677, 0.7986], ["O", 0.1946, 0.1544, 0.065], ["O", 0.2898, 0.955, 0.42], ["O", 0.3097, 0.7411, 0.5438], ["O", 0.5593, 0.7762, 0.0455], ["O", 0.1826, 0.3243, 0.221], ["O", 0.1398, 0.5648, 0.1835], ["Al", 0.6254, 0.6506, 0.6903], ["Al", 0.9351, 0.824, 0.1458], ["Al", 0.3106, 0.0393, 0.5665], ["O", 0.6804, 0.9655, 0.9253], ["Al", 0.2447, 0.5954, 0.2907], ["O", 0.0567, 0.2775, 0.4414], ["O", 0.2004, 0.5362, 0.4294], ["O", 0.2939, 0.0989, 0.7249], ["O", 0.7412, 0.2358, 0.8005], ["O", 0.4534, 0.9708, 0.5986], ["O", 0.4652, 0.5951, 0.9178], ["O", 0.9685, 0.2065, 0.1617], ["Al", 0.0158, 0.6862, 0.7549], ["Al", 0.9895, 0.5283, 0.1884], ["O", 0.6511, 0.9304, 0.4225], ["Mg", 0.4285, 0.2257, 0.9173], ["Al", 0.0389, 0.1056, 0.037], ["Mg", 0.6098, 0.2047, 0.1553], ["Al", 0.7512, 0.6681, 0.1642], ["Al", 0.205, 0.4566, 0.7596], ["Mg", 0.9297, 0.2694, 0.7828], ["Mg", 0.4378, 0.7951, 0.6474], ["O", 0.5495, 0.3586, 0.9417], ["O", 0.1123, 0.0117, 0.9242]]}, "structure_after_r2scan": {"lattice_angstrom": [[11.076, 0.165, 0.225], [0.165, 11.486, -0.096], [0.225, -0.096, 11.446]], "sites_fractional": [["Mg", 0.3593, 0.2639, 0.674], ["O", 0.9477, 0.4142, 0.2854], ["Mg", 0.7213, 0.2036, 0.4364], ["O", 0.7422, 0.2618, 0.0447], ["Al", 0.0903, 0.6067, 0.5279], ["Mg", 0.2223, 0.3591, 0.4619], ["Mg", 0.0369, 0.1086, 0.5055], ["Al", 0.631, 0.2123, 0.7012], ["Al", 0.6603, 0.0285, 0.3035], ["O", 0.9575, 0.6234, 0.8917], ["O", 0.9569, 0.1782, 0.9358], ["O", 0.7863, 0.8194, 0.1124], ["Al", 0.938, 0.0337, 0.261], ["Al", 0.6268, 0.7691, 0.4106], ["O", 0.2459, 0.9441, 0.1642], ["Al", 0.9863, 0.4795, 0.9089], ["O", 0.3382, 0.6851, 0.0958], ["Mg", 0.8068, 0.0827, 0.9021], ["O", 0.27, 0.4147, 0.6198], ["Al", 0.6634, 0.9027, 0.0594], ["O", 0.7131, 0.9298, 0.6682], ["O", 0.9505, 0.1529, 0.6598], ["O", 0.4016, 0.5698, 0.2828], ["Al", 0.61, 0.9712, 0.5654], ["O", 0.5706, 0.3849, 0.2076], ["O", 0.5675, 0.3506, 0.6652], ["Al", 0.8389, 0.652, 0.5701], ["O", 0.9552, 0.9904, 0.112], ["O", 0.0733, 0.3902, 0.8044], ["O", 0.5707, 0.1592, 0.3494], ["O", 0.2119, 0.5451, 0.906], ["Al", 0.2658, 0.0038, 0.012], ["Al", 0.7078, 0.3498, 0.9089], ["O", 0.1442, 0.9957, 0.5998], ["O", 0.7135, 0.5675, 0.606], ["O", 0.5776, 0.7629, 0.5679], ["Al", 0.8992, 0.2953, 0.0412], ["Al", 0.2914, 0.2174, 0.1625], ["O", 0.9113, 0.9785, 0.5114], ["O", 0.1214, 0.6019, 0.6792], ["O", 0.654, 0.6829, 0.2803], ["O", 0.4356, 0.235, 0.0968], ["Al", 0.0447, 0.2841, 0.2758], ["O", 0.3901, 0.0575, 0.937], ["Mg", 0.3696, 0.5516, 0.5532], ["Mg", 0.4887, 0.7069, 0.2042], ["O", 0.6877, 0.1195, 0.5826], ["O", 0.0965, 0.8111, 0.7851], ["Al", 0.9218, 0.8403, 0.4428], ["O", 0.3258, 0.1295, 0.2795], ["Al", 0.7696, 0.853, 0.788], ["O", 0.0011, 0.4311, 0.0587], ["Al", 0.1255, 0.8435, 0.9291], ["O", 0.8627, 0.3854, 0.907], ["Al", 0.8426, 0.0316, 0.6436], ["Al", 0.4123, 0.0255, 0.7843], ["O", 0.7555, 0.3528, 0.4903], ["O", 0.8013, 0.0994, 0.3177], ["O", 0.5034, 0.1527, 0.7639], ["O", 0.6605, 0.7255, 0.8111], ["O", 0.3596, 0.3734, 0.8145], ["O", 0.6996, 0.5866, 0.0501], ["O", 0.3498, 0.45, 0.0675], ["Al", 0.3249, 0.8101, 0.4036], ["Al", 0.4856, 0.3816, 0.0835], ["O", 0.8749, 0.7357, 0.6987], ["O", 0.8935, 0.9725, 0.7798], ["Al", 0.222, 0.0189, 0.2982], ["Mg", 0.146, 0.8279, 0.6124], ["O", 0.3326, 0.1839, 0.5154], ["O", 0.0787, 0.7875, 0.0688], ["O", 0.0417, 0.7539, 0.5019], ["Mg", 0.4442, 0.7957, 0.9346], ["Mg", 0.9169, 0.4006, 0.4528], ["O", 0.9435, 0.879, 0.2958], ["Al", 0.6408, 0.441, 0.5562], ["Al", 0.3378, 0.5773, 0.9877], ["Al", 0.5015, 0.456, 0.7987], ["O", 0.3786, 0.3428, 0.3633], ["O", 0.2751, 0.8478, 0.9721], ["O", 0.2317, 0.7532, 0.2932], ["O", 0.5281, 0.4889, 0.4657], ["Mg", 0.1797, 0.4323, 0.0803], ["O", 0.4726, 0.7952, 0.3578], ["O", 0.9065, 0.657, 0.1892], ["Al", 0.6418, 0.611, 0.9172], ["Al", 0.4841, 0.4493, 0.3265], ["O", 0.9484, 0.5447, 0.5267], ["Al", 0.4153, 0.1973, 0.3822], ["Al", 0.2281, 0.7923, 0.1339], ["O", 0.6631, 0.4837, 0.8281], ["O", 0.6383, 0.0266, 0.1546], ["O", 0.0743, 0.0806, 0.3238], ["Mg", 0.0718, 0.036, 0.76], ["O", 0.7962, 0.749, 0.4608], ["O", 0.4761, 0.5748, 0.6907], ["O", 0.4327, 0.8733, 0.7874], ["O", 0.198, 0.142, 0.0672], ["O", 0.2812, 0.9583, 0.4232], ["O", 0.299, 0.7476, 0.5447], ["O", 0.5473, 0.8055, 0.0658], ["O", 0.1845, 0.3217, 0.2119], ["O", 0.1389, 0.5581, 0.1935], ["Al", 0.6059, 0.6609, 0.6787], ["Al", 0.9401, 0.8195, 0.1501], ["Al", 0.2963, 0.0442, 0.5714], ["O", 0.7139, 0.939, 0.9183], ["Al", 0.2462, 0.5964, 0.2915], ["O", 0.0581, 0.2823, 0.4351], ["O", 0.2032, 0.5412, 0.4337], ["O", 0.284, 0.1009, 0.7253], ["O", 0.7412, 0.2248, 0.8058], ["O", 0.4507, 0.9831, 0.5919], ["O", 0.477, 0.5982, 0.9142], ["O", 0.9724, 0.212, 0.1562], ["Al", 0.0096, 0.6848, 0.7664], ["Al", 0.9866, 0.5266, 0.1926], ["O", 0.6478, 0.9306, 0.4167], ["Mg", 0.428, 0.2242, 0.9155], ["Al", 0.0418, 0.101, 0.0415], ["Mg", 0.616, 0.2064, 0.1591], ["Al", 0.7512, 0.6747, 0.1591], ["Al", 0.2118, 0.4608, 0.7668], ["Mg", 0.9395, 0.2737, 0.7827], ["Mg", 0.4233, 0.8154, 0.6344], ["O", 0.5472, 0.3508, 0.9405], ["O", 0.1168, 0.9991, 0.9306]]}, "run_times": ["r²SCAN and HSE06 on the channel's crystal in our DFT code (8 atoms): 46 s on 16 vCPUs (Intel Xeon).", "melt and quench of the insulator on the channel with PET-MAD, 10 runs (255 atoms): 782 to 1,379 s each on 16 vCPUs (AMD EPYC, Intel Xeon).", "r²SCAN relaxation of the stack in our DFT code, 10 runs (255 atoms): 209 to 495 s each on 16 vCPUs (Intel Xeon).", "melt, quench and vibrations of the glass with PET-MAD, on its energy's gradient, 6 runs (127 atoms): 3,859 to 5,765 s each on 4 vCPUs (AMD EPYC).", "r²SCAN relaxation of the glass in our DFT code, 6 runs (127 atoms): 131 to 364 s each on 16 vCPUs (AMD EPYC, Intel Xeon).", "levels of the glass in our DFT code, once with HSE06 and twice with dielectric-dependent PBE0, 6 runs (127 atoms): 166 to 451 s each on 16 vCPUs (AMD EPYC, Intel Xeon)."]}